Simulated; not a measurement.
{"formula": "BaZr4Te8", "space_group": "R-3m", "property": "orbital make-up of the electronic states", "method": {"name": "r²SCAN+rVV10, with Löwdin's projections of the states", "program": "our DFT code", "known_error": "In our tests on 61 crystals, our DFT code and VASP agreed within 0.05 eV on a centre and 1 point on a share nine times in ten, but another choice of orbitals often changes a share by 10 to 60% of itself, and typically moves a centre by 0.1 eV, or by 0.3 for an early metal's d and 0.7 for a metal's p."}, "notes": ["Our DFT code projects the states on free atoms' orbitals, made orthogonal by Löwdin's method, and our own script averages over energy, so counts and shares are approximate.", "A shell's centre is the mean energy of the middle 80% of its filled states, over all its element's atoms, and its marks are the means around their 10% and 90% points. Its count includes its share of the bonds, so a formally empty shell has one too.", "Energies are from the Fermi level, and states are counted down to −17 eV. A shell may have gaps between its marks, so its centre is a mean and needn't be a level. Weight in a distant band can pull a mark far out, and the centre too.", "Densities of states are of both spins, and are converged to about 5%, except beside narrow peaks and in dips. Those at the Fermi level are averaged over about 0.1 eV, so beside a steep edge they take in its tail.", "The rest of the states lies in shells that aren't named, such as most elements' outer s, or in no orbital, as between the atoms. Most metals' empty p shells aren't projected on, so their neighbours' counts and shares take in part of that weight.", "The empty d shell of Ba is projected on for the shares, and not for the counts.", "The d shell of Ba is wide enough to take in part of the neighbours' states, so its weight at the Fermi level can be too high.", "These states are calculated without spin–orbit coupling, which would split Ba 5p and Te 5p."], "structure": {"cell": {"a": 8.047, "c": 24.939}, "sites": [["Ba", "3a", 0, 0, 0], ["Zr", "3b", 0, 0, 0.5], ["Zr", "9d", 0.5, 0, 0.5], ["Te", "6c", 0, 0, 0.2375], ["Te", "18h", 0.1631, 0.8369, 0.5708]], "relaxed_in": "r²SCAN+rVV10", "starting_structure": "a calculated one from the Alexandria database"}, "values": {"filled_shells": {"Ba 5p": {"electrons_per_atom": 6.0, "centre_eV": -14.43, "lower_mark_eV": -14.6, "upper_mark_eV": -13.7}, "Zr 4d": {"electrons_per_atom": 2.9, "centre_eV": -3.04, "lower_mark_eV": null, "upper_mark_eV": -0.5}, "Te 5s": {"electrons_per_atom": 1.8, "centre_eV": -11.52, "lower_mark_eV": -12.1, "upper_mark_eV": -9.8}, "Te 5p": {"electrons_per_atom": 4.5, "centre_eV": -3.15, "lower_mark_eV": -4.6, "upper_mark_eV": -1.7}}, "states_at_the_fermi_level_per_eV_per_atom": 0.38, "mean_states_per_eV_per_atom_in_ranges_from_the_fermi_level": {"−1.5 to 0 eV": 0.2, "−0.3 to 0 eV": 0.38, "0 to 0.3 eV": 0.53, "0 to 1.5 eV": 0.68}, "shares_at_the_fermi_level_percent": {"Zr 4d": 76, "Te 5p": 16, "Ba 5d": 3, "Te 5s": 1, "the rest": 5}, "states_at_the_fermi_level_per_eV_per_atom_of_its_element": {"Ba 5d": 0.13, "Zr 4d": 0.93, "Te 5s": 0.004, "Te 5p": 0.099}}, "ground_state": {"method": "r²SCAN+rVV10", "program": "our DFT code", "energy_above_hull_meV_per_atom": 39, "magnetic_order": "none"}, "notes_on_the_results": {"notes": ["Part of Zr 4d lies far down, among the s bands, which pull its lower mark down to −7.5 eV, so that isn't given as a value.", "Within 1.5 eV of the Fermi level the density of states, per eV and atom and averaged over about 0.1 eV, is highest (1.16) at the upper end of that range. Within 1.5 eV of the Fermi level it is lowest (0.083) at −0.60 eV."]}, "run_times": {"this_property": ["Our DFT code, r²SCAN+rVV10 single point with density of states, 2 runs (13 atoms, 6×6×6 k-mesh, 10×10×10 k-mesh for the density of states): 49 to 84 s each on 16 vCPUs.", "Of these, the runs added for the analysis of the shells (methods run: r²SCAN+rVV10) used 13 vCPU-minutes.", "Of these, the runs added for the analysis of the Fermi level (methods run: r²SCAN+rVV10) used 22 vCPU-minutes.", "A calculation may also rest on runs that weren't added for it."]}}